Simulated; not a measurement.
{"reaction": "[SiF₄(OH)₂]²⁻ + HF ⇌ [SiF₅(OH)]²⁻ + H₂O", "what": "Exchange of hydroxide, oxide or water for HF, to give Si(IV) with 5 × fluoride, at a net charge of −2", "ligand": {"name": "fluoride", "as_a_neutral_molecule": "HF", "SMILES_without_its_movable_protons,_and_with_its_donors_numbered": "[F-:1]"}, "about": "An equilibrium in water at 25 °C and infinite dilution, of the sort that decides what wet etches, cleans and polishes dissolve and keep in solution. A complex here has one central atom, and is given in its lowest form found, with whatever number of bound waters that has. Ions and ligands are crossed to fill series, so many of these species would really precipitate, polymerise or react further, or form too slowly to be seen, and none of that is considered.", "series": ["Exchange of hydroxide, oxide or water for HF, to give M(IV) with 5 × fluoride, at a net charge of −2", "Exchange of hydroxide, oxide or water for L, with a charge of 0, to give Si(IV) with 5 × L, at a net charge of −2", "Exchange of hydroxide, oxide or water for HF, to give Si(IV) with n × fluoride, at a net charge of −2", "Exchange of hydroxide, oxide or water for HF, to give Si(IV) with 5 × fluoride, at a net charge of q"], "method": {"solvent": "There are two models of the water, both inside a continuum. The fuller one gives each solute 12 explicit outer waters, beyond any that are bound to its centre. The other has no outer waters. The continuum has no hydrogen bonds, and hydrates small or highly charged ions too weakly, so without outer waters a reaction that neutralises charge is often too favourable by many powers of ten.", "structures": "The learned potential OrbMol-v2, with a cheap continuum and corrections from DFT, searched the number of bound waters, the donors, the protons' places, the shape and the conformation. The lowest forms were then relaxed in B3LYP-D4 by PySCF, in C-PCM water with SMD's radii, with def2-SVP on H to F, def2-TZVP on heavier atoms (less the main groups' f functions), and diffuse functions on N, chalcogens and halogens. They were ranked by their free energy in ωB97M-V, the main method, less 8 kJ/mol for each bound water, which is our estimate of its gain from outer waters. The lowest was given outer waters, as were any close second and any likely form with one or two more bound waters, which may last only among outer ones. The lowest of those was then taken, by that method and the potential's vibrations, or by DFT's own where those were in doubt. It's used in every method. The model with no outer waters uses the form from which that cluster was begun, which needn't be its own lowest. Except under its clusters, a species is described below as it is with no outer waters.", "outer_waters": "The learned potential searched about 250 arrangements of the outer waters on that form, and B3LYP-D4 relaxed the whole of the likeliest cluster in which the solute keeps its protons and ligands. Its vibrations are from one-sided differences of DFT's forces, less the potential's estimate of their anharmonic error. A solute X has the chemical potential of X(H₂O)₁₂, less that of (H₂O)₁₂ at a twelfth of the liquid's concentration. One minimum so stands for the liquid's many arrangements. Bound waters may come off as it relaxes, which leaves more than 12 outer ones, and those further ones are subtracted at water's own chemical potential. The solute's conformation isn't searched again among the waters, so it may keep an inner hydrogen bond that they would really open. A free ligand, or an ion with only water's ligands, usually has the mean of two or three independent searches. Any CCSD(T) value with outer waters is ωB97M-V's, plus what CCSD(T) changes in the reaction without them, in which each proton is for this counted as H₃O⁺ less H₂O. There is none if a species has another form among the waters.", "free_energies": "All methods share the terms for nuclear motion: a rigid rotor with B3LYP-D4's unscaled harmonic vibrations, from differences of its forces, with Grimme's free-rotor entropy for modes under about 100 cm⁻¹. Small imaginary wavenumbers, which waters' nearly free turns often give, count as real. The terms include the spin's multiplicity and the symmetry number, which for a complex and its clusters is that of its donors on the nearest ideal polyhedron, halved if it's chiral and its ligand isn't. A linear complex has the whole molecule's, if that is larger. Other forms, conformers and orbital degeneracy aren't counted. Solutes are at 1 mol/L, and water is the pure liquid.", "energies": "Final energies are single points by PySCF, in the def2-TZVPD basis with density fitting, in SMD's continuum of water at 25 °C, with SMD18's radii for Br and I and at least 2 Å for each metal. Elements past Kr have def2's scalar-relativistic core potentials, and there is no other relativity, no spin–orbit coupling and no counterpoise correction. The second continuum is C-PCM, with 1.2 times the van der Waals radii (1.32 Å for H, and at least 2.4 Å for metals) and no surface tensions. The values in a vacuum are on the same structures. There most ions with two or more negative charges don't bind their last electrons, which only the basis holds in. CCSD(T) is a composite estimate of its basis limit in a vacuum, with ωB97M-V's solvation energy added: Hartree–Fock in quadruple zeta, MP2's correlation extrapolated from triple and quadruple zeta (both by PySCF), and Psi4's DLPNO-CCSD(T) less its local MP2 in triple zeta, with its normal cut-offs, but for a tight one on pairs and looser ones on triples. The bases are jun-cc-pV(n+d)Z for H, B to F and Al to Cl, cc-pwCVnZ for the d block, and aug-cc-pwCVnZ less its highest diffuse shell for the heavier p block, with core potentials from Cu on. The d block's outer cores and the heavier p block's d shells are correlated, and other cores are frozen. On 14 small reactions of ours, the local approximation was 0.014 eV (0.6% of their mean size) from canonical CCSD(T) on average, and at most 0.04 eV (3%), and bound every complex a little too weakly.", "water": "With outer waters, a water molecule's chemical potential is the step from (H₂O)₁₂ to (H₂O)₁₃, by the means of about 16 searches of each. Without them, it's that of one molecule in the continuum, at 55.34 mol/L.", "properties": "Charges, spins and Wiberg's bond orders are of ωB97M-V's orbitals in SMD, in intrinsic atomic orbitals that are built on the free atoms' Hartree–Fock orbitals. The frontier levels are that calculation's too, where the lowest empty one is often a diffuse state, and the dipole is about the centre of mass.", "tests": "Of 464 species that were searched again with twice the starts, 13 came out over 14 kJ/mol lower with outer waters, which is 2.5 powers of ten in a constant, and 13 as much higher. The largest fall was 25 kJ/mol. Of 925 searches of outer waters on ions that had several, 1 ended over 25 kJ/mol above their middle one, or the lower of two. Such a stray is left out, but wouldn't be noticed in a complex with a ligand, which nearly always has only one. In 189 reactions with no outer waters, ωB97M-V/def2-QZVPPD was 2.9 kJ/mol from the main method on average (4.2% of their free energies' mean size). In 189 reactions with no outer waters, ωB97M-V by Psi4 was 0.9 kJ/mol from the main method on average (1.3% of their free energies' mean size).", "runs": "The runs below include those on rival forms, whose warnings needn't apply to the forms that are used."}, "results": [{"model": "with 12 outer waters", "equation": "[SiF₄(OH)₂]²⁻ + HF ⇌ [SiF₅(OH)]²⁻ + H₂O", "known_error": "We found too few measured constants of this sort to check it. As a rough guide, this is the check of our binding constants. Against 553 binding constants that were measured, or follow from measured constants, ωB97M-V's values with 12 outer waters were 2.5 powers of ten off on average (50% of their mean size), with a mean error of +1.8.", "scatter": "Independent searches of one solute's outer waters scatter by about 6 kJ/mol, which here is a standard deviation of about 1.5 in the value.", "log₁₀ K of exchange": {"ωB97M-V": 9.3, "PBE0-D3(BJ)": 7.3, "r²SCAN-D4": 7.8, "CCSD(T)": 9.4}, "agreement": "The 4 methods agree in sign, and span 2.1, or 23% of ωB97M-V's value. They share the structures and the model of the water, whose errors aren't in that spread."}, {"model": "with no outer waters", "equation": "[SiF₄(OH)₂]²⁻ + HF ⇌ [SiF₅(OH)]²⁻ + H₂O", "known_error": "We found too few measured constants of this sort to check it. As a rough guide, this is the check of our binding constants. Against 553 binding constants that were measured, or follow from measured constants, ωB97M-V's values with no outer waters were 9.3 powers of ten off on average (185% of their mean size), with a mean error of +9.3.", "log₁₀ K of exchange": {"ωB97M-V": 11.8, "PBE0-D3(BJ)": 11.7, "r²SCAN-D4": 12.2, "LC-ωPBE-D3(BJ)": 11.8, "CCSD(T)": 11.9}, "agreement": "The 5 methods agree in sign, and span 0.5, or 4% of ωB97M-V's value. They share the structures and the model of the water, whose errors aren't in that spread.", "in_another_continuum": {"ωB97M-V in C-PCM": 12.3}}], "free_energy's_parts_kJ_per_mol": {"ωB97M-V energy in a vacuum": -81.9, "ωB97M-V SMD solvation": 3.2, "B3LYP-D4 nuclear motion, with spin and symmetry": 11.5, "total with no outer waters": -67.1, "ωB97M-V change to the model with outer waters": 14.1, "total with 12 outer waters": -53.0}, "species": [{"species": "[SiF₄(OH)₂]²⁻", "spin": "singlet", "coordination_number": 6, "shape": "octahedral", "opposite_each_other": ["F and F", "F and OH", "F and OH"], "bonds_to_the_centre": [{"donor": "F", "B3LYP-D4_lengths_Å": [1.727, 1.728, 1.742, 1.744], "ωB97M-V_bond_orders": [0.48, 0.47, 0.48, 0.47]}, {"donor": "OH", "B3LYP-D4_lengths_Å": [1.768, 1.769], "ωB97M-V_bond_orders": [0.56, 0.56]}], "ωB97M-V_charges_e": {"Si": 1.94, "F, on average": -0.68, "OH, on average": -0.62}, "most_positive_proton": {"on": "O", "ωB97M-V_charge_e": 0.375, "B3LYP-D4_bond_length_Å": 0.966}, "ωB97M-V_levels_eV": {"highest filled": -9.844, "lowest empty": 0.996}, "ωB97M-V_dipole_D": 3.06, "ωB97M-V_SMD_solvation_energy_kJ_per_mol": -916.8, "CCSD_T1_diagnostic": 0.0129, "B3LYP-D4_zero_point_energy_kJ_per_mol": 98.9, "symmetry_number": 2, "searched": {"relaxations by the learned potential": 352, "constitutions ranked by DFT": 4, "forms that DFT began to relax": 7}, "its_clusters_with_outer_waters": [{"hydrogen_bonds_given_to_the_outer_waters": 1, "hydrogen_bonds_taken_from_them": 7, "ωB97M-V_charge_on_them_e": -0.46, "B3LYP-D4_bonds_to_the_centre_Å": {"F": [1.708, 1.708, 1.732, 1.754], "OH": [1.757, 1.78]}, "ωB97M-V_chemical_potential_less_that_with_no_outer_waters_kJ_per_mol": -25.4}]}, {"species": "HF", "spin": "singlet", "most_positive_proton": {"on": "F", "ωB97M-V_charge_e": 0.511, "B3LYP-D4_bond_length_Å": 0.936}, "ωB97M-V_most_negative_donor's_charge_e": -0.51, "ωB97M-V_levels_eV": {"highest filled": -14.327, "lowest empty": 2.126}, "ωB97M-V_dipole_D": 2.17, "ωB97M-V_SMD_solvation_energy_kJ_per_mol": -17.9, "CCSD_T1_diagnostic": 0.01, "B3LYP-D4_zero_point_energy_kJ_per_mol": 23.4, "symmetry_number": 1, "searched": {"relaxations by the learned potential": 88, "constitutions ranked by DFT": 1, "forms that DFT began to relax": 1}, "its_clusters_with_outer_waters": [{"hydrogen_bonds_given_to_the_outer_waters": 1, "hydrogen_bonds_taken_from_them": 2, "ωB97M-V_charge_on_them_e": 0.17, "ωB97M-V_chemical_potential_less_that_with_no_outer_waters_kJ_per_mol": -12.1}, {"hydrogen_bonds_given_to_the_outer_waters": 1, "hydrogen_bonds_taken_from_them": 1, "ωB97M-V_charge_on_them_e": 0.16, "ωB97M-V_chemical_potential_less_that_with_no_outer_waters_kJ_per_mol": -9.1}, {"hydrogen_bonds_given_to_the_outer_waters": 1, "hydrogen_bonds_taken_from_them": 2, "ωB97M-V_charge_on_them_e": 0.17, "ωB97M-V_chemical_potential_less_that_with_no_outer_waters_kJ_per_mol": -8.6}]}, {"species": "[SiF₅(OH)]²⁻", "spin": "singlet", "coordination_number": 6, "shape": "octahedral", "opposite_each_other": ["F and F", "F and F", "F and OH"], "bonds_to_the_centre": [{"donor": "F", "B3LYP-D4_lengths_Å": [1.714, 1.727, 1.728, 1.728, 1.729], "ωB97M-V_bond_orders": [0.48, 0.49, 0.48, 0.48, 0.48]}, {"donor": "OH", "B3LYP-D4_lengths_Å": [1.756], "ωB97M-V_bond_orders": [0.58]}], "ωB97M-V_charges_e": {"Si": 1.98, "F, on average": -0.67, "OH": -0.61}, "most_positive_proton": {"on": "O", "ωB97M-V_charge_e": 0.376, "B3LYP-D4_bond_length_Å": 0.965}, "ωB97M-V_levels_eV": {"highest filled": -10.024, "lowest empty": 1.037}, "ωB97M-V_dipole_D": 1.94, "ωB97M-V_SMD_solvation_energy_kJ_per_mol": -900.7, "CCSD_T1_diagnostic": 0.0124, "B3LYP-D4_zero_point_energy_kJ_per_mol": 69.5, "symmetry_number": 4, "searched": {"relaxations by the learned potential": 352, "constitutions ranked by DFT": 2, "forms that DFT began to relax": 4}, "B3LYP-D4_harmonic_wavenumbers_cm⁻¹": "201 238 250 258 373 374 391 422 431 439 449 454 607 635 651 677 934 3841", "B3LYP-D4_atoms_Å": "Si 0.000 0.000 0.000; F 0.566 1.143 -1.165; F 0.782 -1.268 -0.878; F -0.546 -1.134 1.163; F 1.466 0.203 0.890; F -0.674 1.291 0.930; O -1.497 -0.226 -0.890; H -1.519 0.348 -1.665", "its_clusters_with_outer_waters": [{"hydrogen_bonds_given_to_the_outer_waters": 1, "hydrogen_bonds_taken_from_them": 8, "ωB97M-V_charge_on_them_e": -0.4, "B3LYP-D4_bonds_to_the_centre_Å": {"F": [1.695, 1.711, 1.724, 1.729, 1.751], "OH": [1.738]}, "ωB97M-V_chemical_potential_less_that_with_no_outer_waters_kJ_per_mol": -30.2}], "the_first_cluster's_B3LYP-D4_atoms_Å": "Si 0.000 0.000 0.000; F 0.838 1.233 -0.806; F 0.514 -1.141 -1.186; F -0.770 -1.257 0.869; F 1.471 -0.385 0.869; F -0.387 1.089 1.287; O -1.480 0.345 -0.843; H -1.348 0.723 -1.741; O -3.190 -1.673 -1.440; H -2.583 -0.937 -1.160; H -2.738 -2.477 -1.097; O 0.090 -2.001 -3.662; H 0.194 -1.650 -2.748; H -0.851 -1.812 -3.885; O -1.380 1.235 -3.498; H -1.874 0.440 -3.793; H -0.474 1.087 -3.849; O -3.558 1.707 0.145; H -2.811 1.174 -0.248; H -4.331 1.534 -0.412; O -1.565 -3.644 -0.279; H -0.975 -3.944 -1.009; H -1.120 -2.871 0.122; O 1.156 0.453 -4.460; H 1.261 0.536 -5.420; H 0.876 -0.481 -4.312; O 0.000 -4.495 -2.438; H 0.035 -3.680 -2.993; H -0.491 -5.140 -2.969; O -2.556 -1.274 -4.015; H -2.893 -1.503 -3.105; H -3.205 -1.617 -4.647; O 3.845 -0.378 -0.524; H 2.980 -0.352 -0.067; H 3.617 -0.448 -1.463; O -2.794 0.778 2.693; H -1.873 0.774 2.369; H -3.283 1.080 1.899; O 2.001 -3.066 1.297; H 2.924 -3.155 1.018; H 1.789 -2.124 1.134; O -1.486 3.588 0.719; H -2.346 3.204 0.462; H -0.962 2.790 0.928"}], "run_times": ["a search by a learned potential (OrbMol-v2, with a cheap continuum), with single points by B3LYP-D4 in C-PCM water in PySCF, 4 runs (2 to 9 atoms): 18 to 93 s each on 8 vCPUs (AMD EPYC).", "relaxation of the likeliest forms by B3LYP-D4 in C-PCM water, in PySCF, 4 runs (2 to 9 atoms): 16 to 201 s each on 4 vCPUs (AMD EPYC).", "a search by a learned potential (OrbMol-v2, with a cheap continuum), with single points and forces by B3LYP-D4 in C-PCM water in PySCF, 2 runs (8 to 9 atoms): 48 to 85 s each on 8 vCPUs (AMD EPYC, Intel Xeon).", "vibrations by B3LYP-D4 in C-PCM water, in PySCF, 4 runs (2 to 9 atoms): 5 to 129 s each on 4 vCPUs (AMD EPYC).", "def2-TZVPD single points in PySCF, in four functionals in SMD water, and in ωB97M-V also in C-PCM and a vacuum, 7 runs (2 to 9 atoms): 9 to 140 s each on 4 vCPUs (AMD EPYC, Intel Xeon).", "a search of outer waters by a learned potential (OrbMol-v2, with a cheap continuum), 5 runs (38 to 45 atoms): 374 to 929 s each on 32 vCPUs (AMD EPYC, Intel Xeon).", "relaxation with outer waters by B3LYP-D4 in C-PCM water, in PySCF, 5 runs (38 to 45 atoms): 313 to 835 s each on 16 vCPUs (AMD EPYC, Intel Xeon).", "vibrations with outer waters by B3LYP-D4 in C-PCM water, in PySCF, 5 runs (38 to 45 atoms): 856 to 2,133 s each on 32 vCPUs (AMD EPYC).", "def2-TZVPD single points in PySCF, in three functionals in SMD water, 2 runs (44 to 45 atoms): 639 to 771 s each on 16 vCPUs (AMD EPYC, Intel Xeon).", "def2-TZVPD single points in PySCF, in three functionals in SMD water, 3 runs (38 atoms): 551 to 857 s each on 8 vCPUs (AMD EPYC, Intel Xeon)."]}